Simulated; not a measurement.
{"formula": "V3RhN", "space_group": "Pm-3m", "property": "Bader charges", "method": {"name": "r²SCAN, with Bader's analysis of the density", "program": "our DFT code", "known_error": "In our tests on over 100 crystals, our DFT code's and VASP's mean charges of an element differed by 0.01 e in the median, and by about 0.3 e at most, in perchlorates, where our DFT code's match a calculation with all the electrons."}, "notes": ["A Bader charge is not an oxidation state: in a salt it's usually smaller, and in an alloy it also counts how the atoms share the space.", "Our own script averages the atoms' charges, and gives any maximum of the density on a bond between two like atoms of a non-metal or metalloid to those atoms.", "Electrons between the atoms, as in an electride, count as an atom's unless the density has a maximum there.", "The remaining notes are on the crystal's structure and ground state.", "r²SCAN can give a metal moments that are too large, or that the real one lacks, and can choose the wrong order."], "structure": {"cell": {"a": 3.9}, "sites": [["V", "3c", 0, 0.5, 0.5], ["Rh", "1a", 0, 0, 0], ["N", "1b", 0.5, 0.5, 0.5]], "relaxed_in": "r²SCAN", "starting_structure": "a calculated one from the Alexandria database"}, "values": {"mean_charges_e": {"V": 1.15, "Rh": -1.59, "N": -1.86}, "mean_basin_volumes_Å3": {"V": 9.8, "Rh": 20.8, "N": 9.2}}, "ground_state": {"method": "r²SCAN", "program": "our DFT code", "energy_above_hull_meV_per_atom": 78, "magnetic_order": "antiferromagnetic"}, "run_times": {"this_property": ["Our DFT code, r²SCAN single point with Bader charges (10 atoms, 1,024 k-points, spin-polarised): 28 s on 16 vCPUs (AMD EPYC)."]}}